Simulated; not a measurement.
{"formula": "C4H12AgNSe5", "space_group": "Cc", "property": "refractive index and optical absorption", "method": {"name": "r²SCAN+rVV10 by independent particles, moved to HSE06's gap, without excitons, local fields, phonons or spin–orbit coupling", "program": "dft", "known_error": "In our tests on 54 crystals with direct gaps over 1.2 eV, it missed the refractive index measured below the gap by 3% on average, while Abbe numbers were about a quarter too high, and absorption near the edge was often only half the measured."}, "notes": ["Local fields would lower the index and the absorption most for light polarised perpendicular to its chains.", "The onsets share the error of HSE06's gap. In our tests on 80 compounds of Cu or Ag, HSE06 missed the measured gap by 0.35 eV on average, and was usually too narrow.", "The remaining notes are on the crystal's structure and ground state.", "r²SCAN+rVV10 puts Cu's and Ag's filled d levels too high, so such a compound's gap is typically 0.6 to 1.1 eV too narrow, and can close."], "caution": "Some of these results are doubtful; see the notes after them.", "values": {"refractive_index_at_long_wavelengths": 2.17, "electronic_permittivity": 4.69, "refractive_index_at_589_nm": 2.48, "refractive_index_at_589_nm_by_polarisation": {"nearly perpendicular to the bc plane": 2.23, "along b": 2.25, "at 6° from c": 2.91}, "birefringence_at_long_wavelengths": 0.238, "birefringence_at_589_nm": 0.682, "abbe_number": null, "onset_of_direct_absorption_at_1_per_μm_eV": 2.0, "onset_above_band_gap_eV": 0.06, "onset_of_direct_absorption_at_10_per_μm_eV": 2.4, "direct_absorption_at_589_nm_per_μm": 0.84, "efficiency_of_an_ideal_solar_cell_0.5_μm_thick_by_direct_absorption_percent": 20.9}, "structure": {"cell": {"a": 11.196, "b": 18.442, "c": 7.407, "beta": 125.62}, "sites": [["Ag", "4a", -0.0115, 0.0174, -0.0124], ["C", "4a", 0.0475, 0.3138, 0.0404], ["C", "4a", 0.0638, 0.3145, 0.7261], ["C", "4a", 0.0893, 0.4275, 0.9175], ["C", "4a", 0.2827, 0.3358, 0.1015], ["N", "4a", 0.1208, 0.3481, 0.946], ["H", "4a", 0.07, 0.2558, 0.0564], ["H", "4a", 0.0858, 0.2564, 0.7512], ["H", "4a", 0.0928, 0.338, 0.2025], ["H", "4a", 0.1209, 0.3392, 0.6626], ["H", "4a", 0.1363, 0.4509, 0.0809], ["H", "4a", 0.1411, 0.4509, 0.844], ["H", "4a", 0.3018, 0.2775, 0.112], ["H", "4a", 0.3214, 0.3579, 0.2633], ["H", "4a", 0.3365, 0.3629, 0.0364], ["H", "4a", 0.4299, 0.1758, 0.4271], ["H", "4a", 0.4462, 0.1749, 0.1146], ["H", "4a", 0.4705, 0.0651, 0.3095], ["Se", "4a", 0.1714, 0.1191, 0.0222], ["Se", "4a", 0.2102, 0.1512, 0.541], ["Se", "4a", 0.223, 0.065, 0.789], ["Se", "4a", 0.3416, 0.432, 0.6363], ["Se", "4a", 0.4594, 0.3205, 0.7958]], "relaxed_in": "r²SCAN+rVV10", "starting_structure": "a calculated one from the Materials Project"}, "ground_state": {"method": "r²SCAN+rVV10", "program": "dft", "energy_above_hull_meV_per_atom": 89, "magnetic_order": "none"}, "notes_on_the_results": {"notes": ["Every transition is moved up by 0.67 eV, which makes the least direct gap 1.96 eV, as in HSE06. That is also its band gap, to within 0.02 eV.", "The transition across r²SCAN+rVV10's least direct gap, at Γ, is weak: its Kane energy 2|p|²/m is 0.02 eV, as a mean over polarisations. The first transition at that point whose mean Kane energy is 1 eV or more lies 1.73 eV higher.", "Some polarisation reaches 1 per μm at 1.97 eV, and at 2.33 eV all of them do, a spread of 0.36 eV. The first polarisation lies along b and the last perpendicular to the bc plane, 90° apart. In between, the strongest absorption falls back to 1.9 per μm, at 2.14 eV.", "Up to 9 eV, the mean ε₂, smoothed by 0.1 eV, has peaks of 3.5 at 3.8 eV, 2.9 at 4.6 eV and 5.4 at 8.3 eV.", "Light of 589 nm lies above the direct gap, so the index there is the real part of a complex one, which we haven't tested and which can change fast with the wavelength. The mean index rises by 0.0622 from 656 to 486 nm, for an Abbe number of 24.0, which doesn't count, since the crystal absorbs at or near those wavelengths.", "Sunlight (AM1.5G) offers 15.8 mA/cm² above the band gap of 1.95 eV, of which a film 500 nm thick on a mirror, with no reflection at its front, absorbs 13.8. With only the radiative loss of a perfect absorber with that gap, a film's efficiency would be 20.9%."]}, "run_times": {"this_property": ["HSE06 single point with band energies (46 atoms, 24 k-points, bands at 4 k-points): 66 s on 32 vCPUs (AMD EPYC).", "r²SCAN+rVV10 single point with independent-particle optics (46 atoms, 36 k-points, 266 bands, k·p interpolation between the k-points): 1.7 min on 16 vCPUs (AMD EPYC).", "r²SCAN+rVV10 single point with independent-particle optics (46 atoms, 36 k-points, 1 k-point for the optics, 58 empty bands): 56 s on 16 vCPUs (AMD EPYC).", "Together these used 77 vCPU-minutes."]}}